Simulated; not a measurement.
{"formula": "Mn5Ir", "space_group": "C2/m", "property": "plasma frequency and Fermi velocity", "method": {"name": "r²SCAN", "program": "The DFT code and BoltzTraP2 26.3.1", "known_error": "In our tests on 28 metals, its plasma frequencies missed the measured ones by 13% in the median and were mostly too high, most of all in the magnets Fe and FeSn, at 1.7 and 2.6 times the measured."}, "notes": ["BoltzTraP2 interpolated the bands from 326 irreducible k-points. The sums over the Fermi surface are at 300 K, without spin–orbit coupling. The plasma frequency is Drude's, unscreened. All electrons are taken to have one mean free path λ, which isn't calculated. Correlations that make electrons heavier are left out.", "These are the figures of the magnetic order that is given, and can change much with that order.", "The remaining notes are on the crystal's structure and ground state.", "r²SCAN can give a metal moments that are too large, or that the real one lacks, and can choose the wrong order.", "r²SCAN's large moments on Mn made several metals' volumes over 5% too large in our tests."], "caution": "The crystal's structure or ground state is in some doubt; see the notes after the results.", "structure": {"cell": {"a": 8.728, "b": 3.714, "c": 5.528, "beta": 108.11}, "sites": [["Mn", "2a", 0, 0, 0], ["Mn", "4i", 0.3271, 0, 0.6621], ["Mn", "4i", 0.3407, 0, 0.1727], ["Ir", "2c", 0, 0, 0.5]], "relaxed_in": "r²SCAN", "starting_structure": "a calculated one from the Alexandria database"}, "values": {"plasma_frequency_eV": 3.57, "rms_fermi_velocity_1e5_m_per_s": 3.41, "resistivity_times_mean_free_path_1e-16_ohm_m2": 13.7, "lowest_plasma_frequency_eV": 2.51, "highest_plasma_frequency_eV": 4.69, "resistivity_times_mean_free_path_along_best_axis_1e-16_ohm_m2": 8.24, "resistivity_times_mean_free_path_along_worst_axis_1e-16_ohm_m2": 24.9}, "ground_state": {"method": "r²SCAN", "program": "dft", "energy_above_hull_meV_per_atom": 15, "magnetic_order": "antiferromagnetic"}, "notes_on_the_results": {"notes": ["The plasma frequency is 4.69 eV along b, 3.14 at 6° from c and 2.51 at 6° from the normal to the bc plane, with a root mean square of 3.57. On their own k-mesh, these sums have 0.60 states per eV and atom at the Fermi level.", "The resistivity times λ is 8.24 × 10⁻¹⁶ Ω m² along b, 17.5 at 6° from c and 24.9 at 6° from the normal to the bc plane, with a harmonic mean of 13.7.", "The remaining notes are on the crystal's structure and ground state.", "The crystal's relaxation moved far from the starting structure.", "The crystal's relaxation began in space group Cm with 6 atoms in the primitive cell, and ended within 0.03 Å of the higher symmetry of space group C2/m.", "A non-collinear magnetic order, of which none was calculated, is likely to be lower."]}, "run_times": {"this_property": ["r²SCAN single point with band energies, 3 runs (12 atoms, 648 k-points, spin-polarised): from 66 s (bands at 326 k-points) to 96 s (bands at 320 k-points) on 16 vCPUs (Intel Xeon), summing to 3.9 min.", "BoltzTraP2, band interpolation and Boltzmann transport, 2 runs (12 atoms, 20 bands): 3 s (126 irreducible k-points) and 4 s (326 irreducible k-points) on 4 vCPUs (AMD EPYC).", "Together these used 63 vCPU-minutes."]}}